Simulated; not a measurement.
{"formula": "Sr2TeF2", "space_group": "I4/mmm", "property": "point defect", "of": {"defect": "interstitial Sr"}, "method": {"name": "r²SCAN supercell at one k-point, searched from several starting structures in PBEsol, relaxed in VASP, given its energies by single points in our DFT code, corrected for its size, and set against HSE06's band edges", "program": "VASP 6.6.1 for the supercells' structures, with our DFT code for their energies, our DFT code for the band edges and the permittivity, and pydefect 0.10.1 for the correction", "known_error": "This sort of defect wasn't checked systematically, but donors' levels deeper than 0.1 eV were 0.4 eV from measured ones on average, and anion vacancies' 0.6 eV; formation energies were 0.5 eV off for Schottky and Frenkel pairs, nearly all in halides, and a like calculation of neutral oxygen vacancies was 0.8 eV off. All those tests but the oxygen vacancies' had VASP's energies for the supercells, and not our DFT code's. The cells weren't relaxed again in our DFT code, which would usually change the energies only slightly. A capture's relaxation and emission peak are more sensitive to that."}, "notes": ["Charges from +2 to 0 were calculated, in a supercell of 60 atoms whose images lie 11.8 Å apart. There, at one mean-value k-point, away from Γ, VASP relaxed nine defect structures with PBEsol, and then, with r²SCAN, the best at each charge that the defect held. A relaxation stops, often at its first step in the second functional, once it is predicted to gain under 4 meV more in the first or 8 meV in the second, and that gain is counted. One that runs out of steps may have up to 50 meV left. The size correction (after Kumagai and Oba) uses a static permittivity of 10.7 to 11.8 by axis.", "F₂ is taken as no richer than at 1000 K and 1 bar, and all else is at 0 K.", "The remaining notes are on the crystal's structure and ground state.", "The gap in r²SCAN is typically 20 to 30% too narrow, by our tests."], "caution": "Some of these results are doubtful; see the notes after them.", "values": {"host_band_gap_eV": 3.12, "stable_charges": [2, 1, 0], "further_charges_may_be_stable": true, "transition_levels": [{"charges": "+2/+1", "above_valence_band_eV": 2.0, "below_conduction_band_eV": 1.12}, {"charges": "+1/0", "above_valence_band_eV": 2.96, "below_conduction_band_eV": 0.16}], "formation_energy_with_fermi_level_at_valence_band_top_eV": {"+2": 0.99, "+1": 2.99, "0": 5.95}, "formation_energy_with_fermi_level_in_mid_gap_eV": 4.11, "growth_for_these_energies": {"favours_the_defect": "most", "chemical_potentials_from_elements_at_0_K_eV": {"Sr": 0.0}, "in_equilibrium_with": ["the phases into which the crystal would decompose, in its place", "elemental Sr"]}, "opposite_growth": {"chemical_potentials_from_elements_at_0_K_eV": {"Sr": -4.08}, "in_equilibrium_with": ["the phases into which the crystal would decompose, in its place", "elemental Te", "solid SrTe from the Materials Project"], "adds_to_formation_energy_eV": 4.08}, "unpaired_electrons": {"+2": 0, "+1": 1, "0": 2}, "capture_of_a_carrier": {"charge_before": 1, "captures": "hole", "zero_phonon_line_eV": 2.0, "relaxation_energy_eV": 0.92, "mean_phonon_energy_meV": 13, "huang_rhys_factor": 71.6, "classical_barrier_to_nonradiative_capture_eV": 0.31, "emission_peak_if_radiative_eV": 1.07, "emission_width_at_300_K_eV": 0.52}}, "structure": {"cell": {"a": 4.161, "c": 13.18}, "sites": [["Sr", "4e", 0, 0, 0.3534], ["Te", "2a", 0, 0, 0], ["F", "4d", 0, 0.5, 0.25]], "relaxed_in": "r²SCAN", "starting_structure": "a calculated one, made by putting other elements into a structure from the Materials Project or the Crystallography Open Database and relaxing it with the learned potential PET-OMat"}, "ground_state": {"method": "r²SCAN", "program": "our DFT code", "energy_above_hull_meV_per_atom": 16, "magnetic_order": "none"}, "notes_on_the_results": {"notes": ["Aligned by the mean electrostatic potential, HSE06's valence-band top lies 0.26 eV below r²SCAN's, and its conduction-band bottom 0.06 eV above r²SCAN's, whose gap is 2.81 eV with the supercell's settings. These values leave out spin–orbit coupling, which narrows the ground state's gap by 0.04 eV. Unless it is said below, a deep level stays put while those edges move, so its depth changes by that edge's shift.", "The formation energies and levels are from single points in our DFT code with r²SCAN, at the same k-point, on the structures that VASP relaxed: the perfect cell's and the defect's at charges of +2, +1 and 0. The elements' energies are our DFT code's too, as the chemical potentials are. The structures, the spins, the orbitals that decide which states count and the relaxation that follows a capture are VASP's. So are r²SCAN's own gap and band edges above.", "At a charge of +2, it has 4 F at 2.32 Å and 1 Te at 2.90 Å, and one Te atom has moved 0.7 Å away from it. At a charge of +1, with one unpaired electron and 74% of the atoms' spin on two Sr, it has 4 F at 2.32 Å and 1 Te at 3.18 Å, and one Sr atom has moved 1.5 Å away from it. At a charge of 0, with two unpaired electrons and 46% of the atoms' spin on one Sr, it has 4 F at 2.62 Å and 1 Te at 2.80 Å, and one Te atom has moved 1.2 Å away from it.", "These energies put the crystal 16 meV per atom above its competing phases of other formulas, which is within the functional's error, so it is taken as level with them, which narrows the chemical potentials' range or fixes them.", "At a charge of +1 the defect can capture a hole from the valence-band top, which frees 2.00 eV. The atoms then move, by 15.2 amu^½ Å in mass-weighted distance, and give 0.92 eV to phonons, so the emission peaks at 1.07 eV. Of that relaxation, 0.08 eV is the correction for the cell's size, mostly for the ions' polarisation beyond it. The motion and its forces are only those within the cell. By the forces that set off that motion, the phonons' mean energy is 13 meV, and so the Huang–Rhys factor is 72. That makes the band 0.26 eV wide at half its height in the cold, and 0.52 eV at 300 K. The two states' parabolas cross 0.31 eV up, which is the classical barrier to capture without light. Any error in HSE06's gap passes into these energies. Stiff modes rule the phonons' mean energy, so the Huang–Rhys factor is a lower bound. In our tests in GaN, this method's emission peaks were 0.15 to 0.9 eV too low.", "No run was made at a negative charge, since the search stops where PBEsol shows no level of the defect's own for more electrons, so such a state isn't ruled out.", "Each charge's spin was chosen at a k-point that splits degenerate levels, and in PBEsol unless another came close there, so a higher one may be the true one. Only its likeliest places were calculated, so a lower one may have been missed. Only the nearest neighbours are listed, so longer bonds may be left out. HSE06 often makes so wide a gap too narrow, by a few tenths of an eV or, in the widest, by over 2 eV, so levels may lie further from one edge or both than is given, and one just inside the true gap may be missed. The edges' error also passes into the formation energies of charged states, and of those with a shallow or localised carrier."]}, "run_times": {"this_property": ["Our DFT code, r²SCAN single point (5 atoms, 72 k-points): 5 s on 4 vCPUs (Intel Xeon).", "Our DFT code, HSE06 single point (5 atoms, 72 k-points): 7 s on 16 vCPUs (AMD EPYC).", "Our DFT code, r²SCAN single point with band energies (5 atoms, 147 k-points, bands at 4 k-points): 6 s on 4 vCPUs (Intel Xeon).", "Our DFT code, r²SCAN DFPT Γ-point phonons, permittivity and Born charges with their ground state (5 atoms, 72 k-points, 243-point k-mesh for the density and further k-points of its own for the field's response): 68 s on 4 vCPUs (Intel Xeon).", "pydefect, finite-size charge corrections, 9 runs: 2 to 3 s each on 4 vCPUs (AMD EPYC), summing to 20 s.", "Our DFT code, r²SCAN single point, 4 runs (1 k-point): from 29 s (60 atoms) to 78 s (61 atoms, spin-polarised, charged cell) on 4 vCPUs (Intel Xeon), summing to 3.5 min.", "Its runs, timed or not, include those on the perfect crystal, and any on an element, but not those behind its hull of competing phases."]}}